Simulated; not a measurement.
{"formula": "Dy2Rh3Ge5", "space_group": "Ibam", "property": "optical response and colour of a metal", "method": {"name": "r²SCAN", "program": "our DFT code", "known_error": "In our tests on 21 metals, its reflectance near 633 nm missed the measured one by 4 percentage points in the median, but by 19 to 28 in copper, TiN and AuAl₂, and in an earlier test by 38 in VN."}, "notes": ["The spectrum is that of independent particles, without local fields or spin–orbit coupling. The free electrons' damping isn't calculated, but taken as 0.1 eV. The transitions between bands are smeared by 0.1 eV, and their lifetimes, which would smooth peaks and dips, are left out.", "A reflectance is a flat surface's at normal incidence, and the colour is that of its mirror reflection in daylight. They and ε are means over polarisations. The film is free-standing and has that mean ε, and the sunlight is AM1.5G. The sphere is far smaller than the wavelength, and a value for a range is a mean over photon energy.", "The 4f electrons of Dy are held in the core, so every transition from or to them is missing.", "The lowest plasmon is taken as the first energy at which ε₁ rises through zero with an ε₂ under 2, or under 5 if that zero is sharp. The strongest peak of energy loss can lie far higher. Over 8 eV ε₁ often grazes zero, so the plasmon can be many eV wide, and another zero could have counted. Its energy hasn't been tested against measurement.", "The remaining notes are on the crystal's structure and ground state.", "Dy is calculated as trivalent, with its 4f electrons held in the core, so their moment and levels are left out. Its PAW file is pslibrary's, regenerated with an added f projector that was set by agreement with VASP."], "caution": "The crystal's structure or ground state is in some doubt; see the notes after the results.", "structure": {"cell": {"a": 10.051, "b": 11.85, "c": 5.922}, "sites": [["Dy", "8j", 0.2284, 0.3654, 0], ["Rh", "4a", 0, 0, 0.25], ["Rh", "8j", 0.1069, 0.6423, 0], ["Ge", "4b", 0.5, 0, 0.25], ["Ge", "8g", 0, 0.2202, 0.25], ["Ge", "8j", 0.1635, 0.0977, 0]], "relaxed_in": "r²SCAN", "starting_structure": "a calculated one from the Materials Project"}, "values": {"unscreened_plasma_energy_of_free_electrons_eV": 2.7, "least_unscreened_plasma_energy_over_polarisations_eV": 2.4, "polarisation_of_plasmon_and_onset": "along c", "lowest_plasmon_eV": 17.28, "interband_onset_eV": null, "reflectance_percent": {"450 nm": 43, "550 nm": 44, "633 nm": 45, "650 nm": 46}, "permittivity_at_633_nm": {"ε1": 4.0, "ε2": 15}, "interband_ε2": {"0.5 eV": 64, "0.75 eV": 35, "1 eV": 25, "1.25 eV": 23, "1.5 eV": 18, "2 eV": 15, "3 eV": 14, "5 eV": 9.8}, "colour_CIELAB": {"L*": 72, "a*": 0, "b*": 1, "C*": 1}, "sunlight_absorbed_by_an_opaque_piece_percent": 48, "daylight_through_a_10_nm_film_percent": 30, "width_of_hyperbolic_range_eV": 0.0, "absorption_of_a_small_sphere_in_water_um2_per_um3": {"400 to 700 nm": 14, "700 to 1350 nm": 6.9}, "mean_interband_ε2_from_800_to_2500_nm": 30}, "ground_state": {"method": "r²SCAN", "program": "our DFT code", "energy_above_hull_meV_per_atom": 0, "magnetic_order_without_4f_moments": "none"}, "notes_on_the_results": {"notes": ["The free electrons' plasma energy is 2.70 eV (2.4 along a, 2.8 along b and 2.9 along c). The plasmon is given for light polarised along c, where the crystal conducts best. That polarisation's ε₁ first rises through zero at 1.63 eV, but with an ε₂ of 15 that is too damped to count as a plasmon. The lowest zero that is sharp, or has little loss, is the plasmon at 17.28 eV.", "For light polarised along c, the ε₂ of the transitions between bands is already over 1 at 0.3 eV, the lowest energy that is looked at, so no onset is given. A clear window, in which it stays under 1 just above the plasmon, is looked for only where the plasmon lies under 5 eV.", "The absorption of a small sphere of it in water has no strong, clear peak between 0.5 and 5 eV, but rises to 49 μm² per μm³ by 5 eV. The sphere's plasmon needs ε₁ near −3.5 and a small ε₂.", "From 0.85 eV to 1.63 eV, ε₁ is negative for one polarisation and positive for another, and that is the widest of several such stretches. But to count as hyperbolic it has to be larger in size than ε₂ in both, and no such range is 0.05 eV wide. Within that stretch it comes nearest at 1.51 eV, where ε is 2.5 + 24i along a, 2.5 + 14i along b and −3.1 + 17i along c.", "The remaining notes are on the crystal's structure and ground state.", "The crystal's relaxation began in space group C2/c with 20 atoms in the primitive cell, and ended within 0.03 Å of the higher symmetry of space group Ibam.", "Learned potentials relaxed some other structures of this formula and put them higher, and DFT didn't calculate them, so one may still be lower."]}, "run_times": {"this_property": ["Our DFT code, r²SCAN single point with independent-particle optics (20 atoms, 180 k-points, 90-point k-mesh for the optics, 299 bands, k·p interpolation between the k-points): 61 s on 16 vCPUs (AMD EPYC)."]}}